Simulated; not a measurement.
{"material": "amorphous In₈₂Zn₁₈ oxide", "family": "amorphous oxide semiconductors", "design": {"base": "In", "second": "Zn", "second_percent": 18, "third": null, "third_percent": 0, "fourth": null, "fourth_percent": 0}, "nominal_atomic_percent": {"In": 34.02, "O": 58.51, "Zn": 7.47}, "method": "One cell of this glass, which learned potentials quenched from the melt and DFT then relaxed. One cell's values scatter about the glass's. Springs kept the hot anions from pairing. So fast a quench leaves more disorder than a real glass has, and the composition may really crystallise or unmix. VASP then calculated the cells in r²SCAN+rVV10 at one k-point, without spin. A cell counts as relaxed if no force is over 0.15 eV/Å. A learned potential proposes how the ions follow a strain or a field, and directions in which it slides are pinned. That can leave one cell's modulus a fifth too high. The moduli are Voigt's averages, an upper bound. Neighbours are counted within 1.32 times the cation's usual distance to its three nearest anions, and their means are over the cations. The mean bond length averages each kind of bond's median. The formation energy is from the elements' crystals and molecules, whose runs had their own cutoff and k-meshes, with no correction. The electrons' responses are plain r²SCAN's. ε∞ is from our DFT code, by perturbation theory on a 3×3×3 mesh, with the cells as VASP had relaxed them. The ions' part of κ is VASP's, with Born charges from a finite field at one k-point. The spectrum is VASP's, of independent electrons on a 3×3×3 mesh, with the empty bands raised by HSE06's shift. Tauc's line is fitted where α is 30,000 to 200,000 per cm, and no gap is given where it ends well below the cells' lowest transitions. The index is at 633 nm, from our DFT code's ε∞, with that spectrum's dispersion.", "check_against_measurements": {"summary": "Against measurements on dense films and bulk glasses of oxides and oxynitrides, this method's mean error, and its root-mean-square error in a change, were: density 1% low and 5% (45 cases); Young's modulus 18% low and 21% (29 cases); index 1% high and 3% (34 cases); dielectric constant κ 3% low and 37% (76 cases); Tauc gap 13% low and 23% (31 cases, and 1 with no value). Over amorphous materials of all sorts, they were 1% high and 2% for 50 bond lengths, and 1% high and 13% for 53 coordination numbers. No formation energy or thermal conductivity was compared. Those cases had ε∞ from VASP's finite field at one k-point, so the index and κ with our DFT code's ε∞ haven't been compared with measurements.", "properties": {"density": {"bar": "met", "least_change_taken_as_resolved": "12%"}, "Young's modulus": {"bar": "missed, with an error in a change of 21% (23% among films), against a bar of 11% and 64% for predicting no change", "least_change_taken_as_resolved": "26%"}, "refractive index": {"bar": "missed, with an error in a change of 4.1% among films, against a bar of 3.5% and 19% for predicting no change", "least_change_taken_as_resolved": "7%"}, "dielectric constant κ": {"bar": "missed, with an error in a change of 37% (45% among films), against a bar of 15% and 90% for predicting no change", "least_change_taken_as_resolved": "57%"}, "mean bond length": {"bar": "missed, with an error in a change of 2.7% among films, against a bar of 2% and 22% for predicting no change", "least_change_taken_as_resolved": "4%"}, "mean coordination number": {"bar": "missed, with an error in a change of 13% (15% among films), against a bar of 10% and 69% for predicting no change", "least_change_taken_as_resolved": "17%"}}}, "atoms_in_the_cell": {"In": 34, "O": 58, "Zn": 7}, "density_g_per_cm3": 6.752, "youngs_modulus_gpa": 109.275, "mean_coordination": 5.463, "mean_bond_length_angstrom": 2.141, "formation_energy_ev_per_atom": -1.752, "static_dielectric_constant": 15.466, "refractive_index": 2.234, "bulk_modulus_gpa": 105.249, "shear_modulus_gpa": 41.175, "electronic_dielectric_constant": 4.582, "hse06_gap_between_levels_at_gamma_ev": 1.878, "failures": [], "structure_from_the_learned_potential": {"cubic_cell_side_angstrom": 10.944, "positions_angstrom": {"In": [[9.713, 4.359, 10.07], [6.448, 8.79, 6.137], [5.905, 1.273, 7.165], [3.361, 10.444, 6.172], [8.384, 9.848, 8.651], [0.608, 10.043, 8.423], [4.455, 6.444, 6.813], [2.897, 1.197, 9.115], [4.324, 1.281, 1.396], [4.572, 5.768, 3.72], [6.961, 9.668, 0.806], [6.678, 4.146, 6.794], [10.247, 8.868, 0.264], [4.724, 9.481, 9.296], [7.452, 6.606, 1.466], [2.046, 4.011, 8.138], [9.127, 6.693, 7.071], [1.564, 7.084, 8.742], [8.772, 8.835, 3.449], [7.062, 6.744, 9.473], [3.584, 2.965, 4.664], [6.247, 1.001, 4.047], [4.213, 6.841, 0.227], [10.326, 5.187, 2.158], [4.641, 9.108, 3.196], [1.154, 5.209, 5.089], [5.178, 3.977, 9.699], [10.883, 1.412, 10.778], [1.841, 4.2, 0.244], [1.34, 10.526, 3.13], [6.824, 3.552, 1.852], [9.232, 10.905, 5.758], [0.839, 8.385, 5.556], [8.97, 3.16, 4.759]], "O": [[2.832, 4.661, 3.73], [6.68, 8.312, 2.505], [10.063, 1.805, 5.84], [10.694, 4.071, 3.885], [0.967, 8.962, 1.557], [5.783, 5.504, 8.208], [3.242, 10.392, 2.136], [5.361, 10.088, 4.894], [1.787, 3.522, 6.138], [10.585, 9.71, 4.356], [7.117, 2.353, 5.621], [0.003, 3.446, 0.969], [1.345, 2.604, 9.593], [4.94, 4.617, 5.629], [5.092, 7.344, 4.965], [8.097, 10.833, 4.047], [8.132, 7.85, 5.277], [3.833, 7.271, 2.264], [0.046, 0.894, 1.964], [6.042, 5.614, 0.123], [5.941, 2.599, 0.229], [2.511, 9.452, 4.591], [5.158, 2.556, 3.047], [7.699, 7.997, 7.926], [4.948, 8.347, 7.529], [4.395, 0.044, 7.913], [3.006, 8.204, 10.085], [9.965, 9.604, 7.139], [4.474, 1.399, 5.609], [9.134, 2.374, 10.098], [1.872, 1.556, 4.09], [2.664, 2.556, 1.299], [1.053, 5.95, 1.209], [6.9, 10.724, 9.89], [3.852, 2.944, 8.439], [8.181, 2.402, 2.931], [0.669, 5.153, 9.368], [8.341, 7.852, 10.913], [2.594, 5.902, 7.369], [0.105, 6.576, 6.526], [8.566, 5.43, 8.695], [9.082, 6.774, 2.898], [3.455, 5.126, 10.269], [7.356, 10.661, 6.942], [8.93, 9.931, 1.619], [1.132, 6.972, 4.064], [1.753, 0.597, 7.248], [8.31, 4.997, 5.76], [5.748, 8.229, 10.583], [4.052, 0.126, 10.562], [5.894, 0.001, 2.119], [9.852, 10.577, 9.899], [6.521, 5.322, 3.014], [8.558, 4.825, 0.953], [10.916, 8.167, 9.378], [1.944, 8.788, 7.312], [6.617, 2.763, 8.43], [1.444, 10.908, 10.14]], "Zn": [[9.127, 0.763, 2.489], [1.775, 7.323, 2.317], [2.489, 9.756, 0.39], [1.095, 2.526, 2.557], [7.358, 1.704, 10.005], [1.019, 1.746, 5.864], [7.731, 6.187, 4.322]]}}, "structure_relaxed_by_dft": {"cubic_cell_side_angstrom": 10.916, "positions_angstrom": {"In": [[9.687, 4.347, 10.032], [6.443, 8.783, 6.122], [5.885, 1.281, 7.154], [3.363, 10.398, 6.156], [8.365, 9.805, 8.639], [0.609, 10.007, 8.408], [4.445, 6.435, 6.774], [2.895, 1.183, 9.094], [4.312, 1.293, 1.394], [4.561, 5.72, 3.696], [6.931, 9.659, 0.813], [6.665, 4.148, 6.773], [10.226, 8.842, 0.273], [4.725, 9.454, 9.27], [7.428, 6.599, 1.467], [2.064, 3.995, 8.114], [9.107, 6.697, 7.039], [1.555, 7.054, 8.707], [8.766, 8.829, 3.445], [7.049, 6.711, 9.452], [3.56, 2.947, 4.654], [6.234, 1.016, 4.036], [4.194, 6.807, 0.22], [10.297, 5.191, 2.154], [4.624, 9.057, 3.211], [1.148, 5.199, 5.094], [5.175, 3.957, 9.666], [10.857, 1.407, 10.759], [1.828, 4.187, 0.238], [1.353, 10.508, 3.122], [6.809, 3.551, 1.831], [9.211, 10.89, 5.762], [0.831, 8.364, 5.538], [8.946, 3.164, 4.751]], "O": [[2.799, 4.651, 3.731], [6.649, 8.303, 2.5], [10.017, 1.83, 5.882], [10.685, 4.035, 3.865], [0.961, 8.948, 1.569], [5.76, 5.504, 8.185], [3.258, 10.359, 2.137], [5.35, 10.069, 4.885], [1.781, 3.498, 6.122], [10.572, 9.716, 4.35], [7.099, 2.358, 5.605], [10.898, 3.445, 0.961], [1.354, 2.592, 9.571], [4.92, 4.594, 5.611], [5.133, 7.31, 4.921], [8.08, 10.815, 4.048], [8.134, 7.853, 5.268], [3.822, 7.229, 2.255], [0.051, 0.901, 1.963], [6.017, 5.571, 0.131], [5.919, 2.576, 0.225], [2.526, 9.387, 4.569], [5.138, 2.581, 3.04], [7.656, 7.975, 7.906], [4.908, 8.343, 7.481], [4.387, 0.045, 7.899], [2.997, 8.173, 10.046], [9.944, 9.552, 7.115], [4.451, 1.388, 5.601], [9.122, 2.36, 10.029], [1.869, 1.525, 4.095], [2.655, 2.578, 1.335], [1.048, 5.946, 1.187], [6.87, 10.684, 9.858], [3.867, 2.917, 8.395], [8.157, 2.41, 2.925], [0.67, 5.135, 9.331], [8.324, 7.83, 10.876], [2.583, 5.88, 7.309], [0.12, 6.555, 6.535], [8.55, 5.42, 8.656], [9.058, 6.772, 2.888], [3.442, 5.101, 10.21], [7.346, 10.648, 6.94], [8.904, 9.911, 1.611], [1.057, 6.944, 4.036], [1.748, 0.579, 7.239], [8.294, 5.005, 5.739], [5.732, 8.192, 10.562], [4.053, 0.125, 10.543], [5.899, 0.039, 2.111], [9.826, 10.556, 9.879], [6.504, 5.306, 3.0], [8.528, 4.814, 0.944], [10.882, 8.138, 9.357], [1.948, 8.758, 7.292], [6.619, 2.77, 8.41], [1.443, 10.868, 10.13]], "Zn": [[9.11, 0.772, 2.49], [1.775, 7.307, 2.315], [2.497, 9.714, 0.397], [1.059, 2.555, 2.592], [7.346, 1.689, 9.981], [1.001, 1.728, 5.866], [7.671, 6.2, 4.317]]}}, "run_times": ["r²SCAN response to a field in our DFT code, 4 runs (99 to 101 atoms): 32 to 37 s each on one H100."]}